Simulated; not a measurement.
{"formula": "SrRh2P2", "space_group": "I4/mmm", "property": "relaxed structure and formation energy", "method": {"name": "r²SCAN", "program": "dft", "known_error": "On compounds other than oxides and halides in our tests, it missed measured formation enthalpies by 0.06 eV per atom and volumes by 1.6% on average. Its competing phases and elements may have used any of our builds. Put on one zero, their energies agreed within 0.13 meV per atom in nine of ten, but about one magnetic run in fifty ended in another state."}, "notes": ["A learned potential took the relaxation's first steps, and DFT finished it. No distortion of lower symmetry was looked for, except any that an order of spins or orbitals brings, so the crystal may be unstable against one.", "The hull is built from a list of measured and predicted phases of these elements, in the same method. Most of those were relaxed by a learned potential and then loosely by DFT, which in a few left the potential's cell as it was.", "In our tests the cohesive energies of 22 transition metals missed by 0.4 eV per atom on average, and a compound carries its elements' errors in proportion.", "The states at the Fermi level are averaged over about 0.1 eV.", "The formation energy is relative to fcc Sr (ferromagnetic in r²SCAN, unlike the real metal; the moments lower that metal by about 8 meV per Sr atom), fcc Rh and black P (measured enthalpies usually start from red P or else from white P, which lies higher).", "A real form can lie above another if it is made at high pressure or temperature. DFT can also misrank two forms, as r²SCAN puts rutile above anatase, and hcp Co above bcc."], "structure": {"cell": {"a": 3.927, "c": 11.966}, "sites": [["Sr", "2a", 0, 0, 0], ["Rh", "4d", 0, 0.5, 0.25], ["P", "4e", 0, 0, 0.3574]], "relaxed_in": "r²SCAN", "before_relaxation": {"source": "a calculated one from the Materials Project", "space_group": "I4/mmm", "cell": {"a": 3.923, "c": 11.995}, "sites": [["Sr", "2a", 0, 0, 0], ["Rh", "4d", 0, 0.5, 0.25], ["P", "4e", 0, 0, 0.3576]]}}, "values": {"formation_energy_eV_per_atom": -1.055, "energy_above_hull_meV_per_atom": 50, "cohesive_energy_eV_per_atom": 4.94, "band_gap_eV": 0.0, "states_at_fermi_level_per_eV_per_atom": 0.56, "unenhanced_sommerfeld_coefficient_mJ_per_K2_per_mol_of_atoms": 1.32, "density_g_per_cm3": 6.4, "volume_Å3_per_atom": 18.45, "magnetic_order": "none", "dimensions_of_bonding": 3, "is_polar": false, "nearest_neighbours_Å": {"Rh–P": 2.35, "Sr–P": 3.26}, "neighbours": {"Sr": "8 P at 3.26 Å [SrP₈ cube]", "Rh": "4 P at 2.35 Å and 4 Rh at 2.78 Å [RhP₄ tetrahedron, angles 107 to 114°]", "P": "4 Rh at 2.35 Å and 4 Sr at 3.26 Å"}, "shortest_distances_of_other_pairs_Å": {"Sr–Rh": 3.58, "Sr–Sr": 3.93}, "lowest_mixture_of_other_formulas": [{"formula": "Sr2Rh7P6", "space_group": "P-42_1m", "share_of_atoms": 0.75, "formation_energy_eV_per_atom": -1.004, "structure_is_from": "the Materials Project"}, {"formula": "SrRhP", "space_group": "P2_13", "share_of_atoms": 0.15, "formation_energy_eV_per_atom": -1.155, "structure_is_by_analogy": true}, {"formula": "SrP", "space_group": "P-62m", "share_of_atoms": 0.1, "formation_energy_eV_per_atom": -1.251, "structure_is_from": "the Materials Project"}], "energy_above_that_mixture_meV_per_atom": -4}, "notes_on_the_results": {"notes": ["Through its 8 P, Sr shares faces with 4 Sr, edges with 4 Sr and 8 Rh, and corners with 16 Rh. Through its 4 P, Rh shares edges with 4 Sr and 4 Rh, and corners with 8 Sr and 4 Rh (Rh–P–Rh 114°).", "The crystal lies 50 meV per atom above another structure of this formula, one built by analogy with a form of SrIr₂P₂, in space group P3_221. That structure has a formation energy of −1.105 eV per atom and 18.5 Å³ per atom, and is listed with 15 atoms in its primitive cell. On its own mesh of k-points, that structure's gap is 0.2 eV in r²SCAN (a full calculation, which looks between those k-points, may find it up to 1 eV narrower, or closed).", "The relaxed crystal is itself among the listed phases, one from the Materials Project, and the Materials Project or the COD lists a sample in its space group.", "No lower state came from starting with parallel or opposed spins."]}, "run_times": {"relaxation_and_ground_state": ["r²SCAN single point, 12 runs: from 6 s (5 atoms, 400 k-points, light settings) to 17 s (10 atoms, 200 k-points, spin-polarised, light settings) on 4 vCPUs (AMD EPYC), summing to 2.1 min.", "r²SCAN relaxation, 2 runs (5 atoms): 13 s (400 k-points, 6 steps) and 15 s (972 k-points, 4 steps) on 4 vCPUs (AMD EPYC).", "r²SCAN single point with band energies (5 atoms, 512 k-points, bands at 210 k-points): 15 s on 4 vCPUs (AMD EPYC).", "Together these used 11 vCPU-minutes."]}}